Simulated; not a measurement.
{"formula": "Cs2MnI2Br4", "space_group": "I4/mmm", "property": "magnetic ground state among collinear orders", "method": {"name": "r²SCAN+U+rVV10 (U = 1.7 eV on Mn)", "program": "dft", "known_error": "On oxides and halides with a U in our tests, it told rightly whether a magnet has a net moment or is an antiferromagnet in 158 of 184, missed measured ordered moments by 0.3 μB on average, and gave an order to 10 of 11 that really have none. Its competing phases and elements may have used any of our builds. Put on one zero, their energies agreed within 0.13 meV per atom in nine of ten, but about one magnetic run in fifty ended in another state."}, "notes": ["The moments are spins alone, and a site's is that within a sphere whose radius is about 0.4 of its atom's shortest bond.", "The values with spin–orbit coupling rest on a further run, with no atom moved and the spins started along c. All the others leave it out.", "In our tests on five chlorides and bromides, the gap in r²SCAN with a U was up to 1.5 eV too narrow.", "With spin–orbit coupling a gap in r²SCAN+U+rVV10 is usually too narrow, so it needn't be nearer the real one than the gap without."], "caution": "Some of these results are doubtful; see the notes after them.", "structure": {"cell": {"a": 8.299, "c": 9.237}, "sites": [["Cs", "4d", 0, 0.5, 0.25], ["Mn", "2a", 0, 0, 0], ["I", "4e", 0, 0, 0.3234], ["Br", "8h", 0.2097, 0.2097, 0]], "relaxed_in": "r²SCAN+U+rVV10 (U = 1.7 eV on Mn)", "starting_structure": "a calculated one from the Alexandria database"}, "values": {"magnetic_order": "ferromagnetic", "kind_of_order_is_decided_in_this_method": true, "net_moment_μB_per_formula_unit": 3.0, "magnetisation_T": 0.11, "site_moments_μB": {"Mn": 3.88, "I": -0.27, "Br": -0.08}, "with_spin_orbit": {"sizes_of_spin_moments_μB": {"Mn": 3.89, "I": 0.25}, "net_spin_moment_μB_per_formula_unit": 3.1}, "without_it_on_the_same_k_points": {"sizes_of_spin_moments_μB": {"Mn": 3.88, "I": 0.27}, "net_spin_moment_μB_per_formula_unit": 3.0}, "list_of_orders": [{"order": "parallel spins", "energy_meV_per_magnetic_atom": 0}, {"order": "spins opposed in half of the Mn–Mn pairs at 7.47 Å", "energy_meV_per_magnetic_atom": 8.5}, {"order": "spins opposed in all of the Mn–Mn pairs at 7.47 Å", "energy_meV_per_magnetic_atom": 15.8}, {"order": "spins opposed in 1/4 of the Mn–Mn pairs at 7.47 Å", "energy_meV_per_magnetic_atom": 140}]}, "ground_state": {"method": "r²SCAN+U+rVV10", "program": "dft", "energy_above_hull_meV_per_atom": 109}, "notes_on_the_results": {"notes": ["By their coarse meshes of k-points, the list's energies can be several meV off.", "The crystal's relaxation moved far from the starting structure.", "This is the lowest state found from seven collinear starts. The list's distances and energies, per Mn, are from rougher runs with fewer k-points, on the structure relaxed from parallel spins. With the two compared states relaxed and with the full k-points, the best other state lies 8.3 meV per Mn higher.", "The electrons with a U may settle in several states, and this is the lowest that a search found in this cell."]}}